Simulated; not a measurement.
{"formula": "FeSO4·H2O", "space_group": "C2/c", "property": "relaxed structure and ground state", "method": {"name": "revPBE", "program": "dft", "in_general": "The crystal is relaxed with density functional theory in a plane-wave PAW code, using revPBE, a GGA functional, with spin. DFT starts from a learned potential's guess (PET-MAD or PET-OMat) where that lies near the starting structure, and from the starting structure too where the guess goes far. A few collinear magnetic orders are tried wherever a moment survives, and the relaxation keeps the starting symmetry unless such an order lowers it. All this is at 0 K, for perfectly ordered crystals, without zero-point energy, spin–orbit coupling, a Hubbard U or long-range dispersion forces."}, "structure": {"cell": {"a": 7.06, "b": 7.96, "c": 7.896, "beta": 114.41}, "sites": [["Fe", "4c", 0.25, 0.25, 0], ["H", "8f", 0.0875, 0.0374, 0.7104], ["S", "4e", 0, 0.4207, 0.25], ["O", "4e", 0, 0.8893, 0.25], ["O", "8f", 0.0241, 0.3144, 0.1056], ["O", "8f", 0.1908, 0.4678, 0.8385]], "relaxed_in": "revPBE", "starting_structure": "a measured one from the Crystallography Open Database", "before_relaxation": {"space_group": "C2/c", "cell": {"a": 7.116, "b": 7.518, "c": 7.599, "beta": 116.31}, "sites": [["Fe", "4c", 0.25, 0.25, 0], ["H", "8f", 0.0475, 0.0166, 0.6871], ["S", "4e", 0, 0.3962, 0.25], ["O", "4e", 0, 0.8989, 0.25], ["O", "8f", 0.0289, 0.2839, 0.1058], ["O", "8f", 0.1868, 0.4918, 0.8499]]}}, "values": {"volume_Å3_per_atom": 11.22, "density_g_per_cm3": 2.79, "formation_energy_eV_per_atom": -1.039, "band_gap_eV": 0.63, "least_direct_gap_eV": 0.63, "magnetic_order": "antiferromagnetic", "net_spin_moment_μB_per_formula_unit": 0.0, "largest_atomic_spin_moment_μB": 3.38}, "measured": ["Measured at 298 K: a = 7.116 Å, b = 7.518 Å, c = 7.599 Å and β = 116.31° (Kaduk, Acta Crystallographica B, 2002; COD 2103101). The relaxed volume is 10.9% larger. In the measured cell, the relaxed fractional coordinates put every atom but H within 0.24 Å of its measured place, and every H within 0.31 Å. A measured place of H is often rough, above all where it was found with X-rays, which hardly see H and put it too near the atom that it is bonded to."], "notes_on_the_results": {"notes": ["Relaxed FeSO₄·H₂O: space group C2/c, 18 atoms in the primitive cell, 11.22 Å³ per atom, 2.79 g/cm³", "Neighbours: Fe has 6 O (2 at 2.09, 2 at 2.14 and 2 at 2.32 Å) [FeO₆ octahedron, uneven bonds]. H has 1 O at 0.99 Å, and faces 1 O at 1.85 Å (O–H···O 160°). S has 4 O (2 at 1.49 and 2 at 1.52 Å). O1 has 2 H at 0.99 Å (108° apart) and 2 Fe at 2.32 Å (Fe–O–Fe 123°). O2 has 1 S at 1.49 Å and 1 Fe at 2.14 Å (S–O–Fe 141°). O3 has 1 S at 1.52 Å and 1 Fe at 2.09 Å (S–O–Fe 133°).", "DFT ends in this structure both from the starting structure and from a learned potential's guess.", "Formation energy: −1.039 eV per atom, from ferromagnetic bcc Fe (space group Im-3m), H₂ molecules, orthorhombic S₈ (space group Fddd) and O₂ molecules.", "Magnetism: antiferromagnetic, with no net moment. Spins are opposed in all of the Fe–Fe pairs at 4.07 Å and in all at 5.32 Å. The spins form alternating (100) layers, 3.2 Å apart. The moments within atomic spheres, whose radii are about 0.4 of each atom's shortest bond and so grow with it, are Fe ±3.38 μB.", "This is the lowest state found from ten collinear starts. On the structure relaxed from parallel spins, rougher runs with fewer k-points give the states these energies in meV per Fe, by the share of Fe–Fe pairs that are opposed: this order (all at 4.07 Å and all at 5.32 Å), −17.4; all at 4.07 Å and half at 5.32 Å, −11.6; half at 4.07 Å and all at 5.32 Å, −10.5; half at 4.07 Å and half at 5.32 Å, −10.5; parallel, 0. With the full k-points, and relaxed only where that promised a gain, this state lies 17.4 meV per Fe below parallel spins. Relaxing this order promised next to no gain, so its structure is the one to which the parallel start relaxed. The list leaves out further states, from −8.9 up.", "Band gap (revPBE): 0.63 eV, direct. That is in the zone of the magnetic cell, which is twice as large as the crystal's primitive cell and folds its bands."]}, "run_times": {"this_calculation": ["revPBE single point, 8 runs (18 atoms): from 5 s (75 k-points, light settings) to 19 s (63 k-points, spin-polarised) on 4 vCPUs (AMD EPYC), summing to 87 s.", "revPBE single point, 12 runs (spin-polarised): from 5 s (36 atoms, 32 k-points, light settings) to 17 s (18 atoms, 240 k-points) on 16 vCPUs (AMD EPYC), summing to 1.9 min.", "revPBE relaxation, 2 runs (18 atoms, spin-polarised): 14 s (63 k-points, 9 steps) and 17 s (96 k-points, 8 steps) on 16 vCPUs (AMD EPYC).", "revPBE single point with band energies, 2 runs (36 atoms, 96 k-points, spin-polarised): 25 s (bands at 49 k-points) and 72 s (bands at 128 k-points) on 16 vCPUs (Intel Xeon).", "Together these used 70 vCPU-minutes."]}}